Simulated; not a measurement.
{"film": "amorphous In–Ga–Zn oxide (In:Ga:Zn = 4:2:3)", "defect": "one added H", "method": "Plane-wave PAW DFT in VASP 6.6.1, with the potentials In_d, Ga_d_GW, Zn, O and H, at 450 eV, in a periodic amorphous cell of about 72 metal atoms, made self-consistent at the one k-point (¼, ¼, ¼). Each run begins with a rough one in PBEsol, which in a charged cell gives a BRMIX warning, as it starts from neutral atoms. Every run is a single point at a structure that r²SCAN relaxed in our DFT code, in a cell that a learned potential had quenched. A defect's structure is a minimum from a search about one site. It needn't be the lowest there, nor its charge the stable one. The cell has one defect for about 100 O, and a uniform background cancels any charge. Its O are matched to the perfect film's by the least movement, which also names any vacant site, and a distance from the defect is from the nearest of that site and its H. r²SCAN and LAK are meta-GGAs, and HSE06 is a screened hybrid. A shift is a core electron's binding energy, as XPS sees it, less its element's mean in the perfect cell. An initial-state shift has no hole, and is that of the depth of r²SCAN's 1s level, for the metals too. A shift with the hole comes from the cost in total energy of taking an electron from one atom's O 1s, In 3d, Ga 2p or Zn 2p shell and out of the cell, while the valence electrons relax, without spin, and the atoms and the other core electrons are held. That cost less the 1s level's depth is set against its mean over eight O, or two atoms of that metal, drawn at random from the perfect cell, and the difference is added to the initial-state shift. A defect's cell is aligned with the perfect one on the levels of the half of the atoms that lie furthest from the defect. The atoms described are any hydroxyl's O, the nearest metal to any H on metal and, where electrons are trapped, the nearby metal or pair of metals whose spheres gain most s electrons in r²SCAN. Beside an H, those must also match the metals that hold the electrons in our DFT code. If that leaves no O or no metal, the most changed one is added, which is that within 4 Å whose 1s level the defect moves most, up or down. In, Ga and Zn count as bonded to O within 2.65, 2.35 and 2.5 Å, and to H within 2.45, 2.2 and 2.25, and H to O within 1.3.", "film's_making": "The film is modelled by 6 cubic, periodic and stoichiometric cells of 168 atoms, with no surface and no hydrogen of their own. A learned potential cooled each from a melt, at 10 K/ps from 1,900 to 700 K, at no pressure. 2 more of this film's cells were dropped for beginning to crystallise. r²SCAN relaxed the cells to zero pressure, though a cube keeps a shear stress of about 1 GPa, and aged them: it put a vacancy (neutral, and +2) or a proton at each O, or a hydride beside each metal atom, relaxed, undid that and relaxed again, and kept any form that was over 0.04 eV lower with no O–O or metal–metal bond. A wider search can still find lower ones. A sputtered or ALD film isn't made so, and its structure may differ.", "known_errors": "An initial-state shift can have the wrong sign beside a defect: in our first 450 or so defects, r²SCAN's hole added 0.4 to 1.0 eV at a hydroxyl, and took 0.3 to 1.0 eV from a metal with trapped electrons, 0.2 ± 0.1 from a hydride's metal and 0.1 ± 0.2 from an O beside a vacancy. Beside a charged defect that was alone, with no free carriers, the shifts would be roughly 0.2 eV higher for each positive charge and lower for each negative one, which can be 100% of them, and that isn't added. The few drawn atoms leave the zero of the shifts with a hole unsure by about 0.04 eV, or 8% of a shift of 0.5 eV. In five defects' cells, a cutoff of 600 eV or four k-points moved r²SCAN's shifts by at most 0.01 eV, or 2% of their mean size. Between gases, such shifts were within about 5% of those of PySCF with all electrons, though each metal had only two or three gases. No larger cell was tried, and no second code has repeated a film.", "lab_check": "Against hydroxyls' measured O 1s shifts in eight crystalline hydroxides and oxyhydroxides, r²SCAN's were 14% (0.16 eV) off on average, mostly too small, which passes our bar of 25%. LAK's and HSE06's were 12% off. In amorphous InGaZnO₄, ZnGa₂O₄ and ZnAl₂O₄, seven separations of O 1s from a metal's line, less the same in that metal's own oxide, were 92% (0.23 eV) off in r²SCAN, which misses that bar, though the sources themselves scatter by 0.1 to 0.3 eV. The shifts of metal–metal bonds in GaSe and InSe had the right sign and were 33% too small, but are too few for a test. No shift at a vacancy or a hydride was checked.", "series": "XPS shifts: added H atoms in amorphous In–Ga–Zn oxide (In:Ga:Zn = 4:2:3)", "cell": {"name": "cell 1, site 87", "atoms_with_no_defect": "In32 Ga16 Zn24 O96", "side_Å": 12.83, "film's_density_g/cm³": 6.04}, "charge": "−1", "hydrogen_is": "H on metal", "atoms_within_4_Å_of_the_defect_or_described_below,_by_their_numbers_in_this_cell,_xyz_in_Å": "H 168: 0.00 0.00 0.00; In 21: 1.63 -0.59 0.19; In 28: -1.25 0.37 -1.64; O 87: -2.23 0.04 0.91; O 131: -0.48 2.36 0.75; O 147: -0.64 -1.79 -1.79; O 152: 0.46 1.54 -2.13; O 84: 0.37 -0.44 2.66; Zn 67: -0.61 -2.83 -0.21; Ga 47: -1.44 -0.77 2.47; O 91: 2.05 -0.93 -1.95; O 101: 2.65 1.41 0.14; In 23: 1.09 2.81 -0.54; Ga 36: -2.29 1.91 0.75; O 77: 1.12 -2.80 0.72; O 163: -1.37 -2.52 1.82; O 72: -2.67 2.07 -1.08; Zn 65: 0.53 -1.15 -3.41; O 80: -3.16 -0.67 -1.89; O 130: 3.53 -1.50 0.24; Zn 48: 2.37 0.85 -2.96; O 85: -1.14 -0.08 -3.71", "about_this_form": ["This form came from a search for H on metal, which usually isn't the lowest at this charge: in r²SCAN a hydroxyl beside a metal–metal bond is often lower."], "atoms": [{"line": "O 1s of atom 85", "is": "the most changed O within 4 Å", "neighbours_(and_how_many_O_each_metal_has)": "Zn at 1.94 Å (4 O), Zn at 2.00 Å (5 O), Zn at 2.01 Å (5 O), In at 2.13 Å (5 O)", "from_the_defect_Å": 3.88, "in_the_perfect_film": "Zn at 1.91 Å (4 O), Zn at 1.92 Å (4 O), Zn at 2.04 Å (4 O), In at 2.13 Å (5 O)", "moved_from_there_Å": 0.15, "initial-state_shift_in_r²SCAN_eV": -0.72, "of_which_the_change_from_the_perfect_film_eV": -0.79, "shift_with_the_hole_eV": {"r²SCAN": -0.7, "LAK": -0.75, "HSE06": -0.76}}, {"line": "In 3d of atom 21", "is": "the nearest metal to an H on metal", "neighbours": "O at 2.10, 2.21, 2.25 and 2.32 Å; H at 1.75 Å; nearest metal Ga at 3.06 Å", "from_the_defect_Å": 1.75, "in_the_perfect_film": "O at 2.10, 2.16, 2.21, 2.32, 2.38 and 2.41 Å; nearest metal Zn at 3.05 Å", "moved_from_there_Å": 0.18, "initial-state_shift_in_r²SCAN_eV": 0.21, "of_which_the_change_from_the_perfect_film_eV": -0.01, "shift_with_the_hole_eV": {"r²SCAN": -0.06, "LAK": -0.05, "HSE06": -0.05}}], "other_atoms_within_4_Å": {"columns": "the atom (and its neighbours), its distance from the defect in Å, its initial-state shift in r²SCAN, and the change in that from the perfect film, in eV", "rows": ["In 28 (5 O and 1 H, was 5 O) 2.09 0.10 0.18", "O 87 (InGa2) 2.41 0.53 0.19", "O 131 (In2Ga) 2.52 -0.71 -0.09", "O 147 (InZn3, was In2Zn) 2.61 -0.67 -0.25", "O 152 (In3Zn) 2.67 -0.37 -0.04", "O 84 (InGa, was In2Ga) 2.72 -0.43 -0.31", "Zn 67 (4 O) 2.90 0.10 -0.10", "Ga 47 (4 O) 2.96 -0.16 -0.07", "O 91 (InGaZn2) 2.98 -0.17 -0.08", "O 101 (In2Zn2) 3.00 -0.01 -0.08", "In 23 (6 O) 3.06 -0.78 0.00", "Ga 36 (4 O, was 5 O) 3.07 -0.01 -0.01", "O 77 (In2Zn2) 3.10 -0.14 0.13", "O 163 (In2GaZn) 3.40 0.13 0.02", "O 72 (In3Ga) 3.55 0.35 -0.14", "Zn 65 (5 O, was 4 O) 3.64 -0.09 -0.41", "O 80 (In3Zn) 3.75 -0.37 -0.19", "O 130 (In2GaZn) 3.84 -0.05 0.03", "Zn 48 (5 O) 3.88 -0.32 -0.19"]}, "initial-state_shifts_in_r²SCAN_of_the_cell's_96_O": {"mean_change_from_the_perfect_film_of_the_13_within_4_Å_eV": -0.12, "greatest_eV": {"here": 0.67, "at_the_same_sites_in_the_perfect_film": 0.69}, "number_over_+0.8_eV": {"here": 0, "at_the_same_sites_in_the_perfect_film": 0}}, "rough_addition_to_the_shifts_beside_the_defect_if_it_were_alone,_with_no_background_or_free_carriers,_as_a_point_charge_in_the_film's_calculated_static_permittivity_eV": -0.2, "mean_seconds_for_one_hole_on_16_vCPUs,_with_the_last_two_starting_from_r²SCAN's_orbitals": {"the start in PBEsol": 184, "r²SCAN": 306, "LAK": 376, "HSE06": 2107}, "run_times": ["r²SCAN ground state, with core levels and field gradients, in VASP, 2 runs (168 to 169 atoms): 425 to 534 s each on 16 vCPUs (Intel Xeon).", "single points with a core hole in r²SCAN, then LAK, then HSE06, in VASP, 2 runs (169 atoms): 2,452 to 3,495 s each on 16 vCPUs (AMD EPYC, Intel Xeon).", "LAK ground state, with core levels and field gradients, in VASP (169 atoms): 510 s on 16 vCPUs (AMD EPYC).", "HSE06 ground state, with core levels and field gradients, in VASP (169 atoms): 3,185 s on 16 vCPUs (AMD EPYC)."]}